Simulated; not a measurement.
{"formula": "DyCu3S3", "space_group": "R-3", "property": "orbital make-up of the electronic states", "method": {"name": "r²SCAN, with Löwdin's projections of the states", "program": "our DFT code", "known_error": "In our tests on 61 crystals, our DFT code and VASP agreed within 0.05 eV on a centre and 1 point on a share nine times in ten, but another choice of orbitals often changes a share by 10 to 60% of itself, and typically moves a centre by 0.1 eV, or by 0.3 for an early metal's d and 0.7 for a metal's p."}, "notes": ["Our DFT code projects the states on free atoms' orbitals, made orthogonal by Löwdin's method, and our own script averages over energy, so counts and shares are approximate.", "A shell's centre is the mean energy of the middle 80% of its filled states, over all its element's atoms, and its marks are the means around their 10% and 90% points. Its count includes its share of the bonds, so a formally empty shell has one too.", "Energies are from the valence-band top, and states are counted down to −12 eV, or −17 for Dy 5d and S 3p. A shell may have gaps between its marks, so its centre is a mean and needn't be a level. Weight in a distant band can pull a mark far out, and the centre too.", "The shares of the highest filled and the lowest empty state are means over any states that are degenerate with them. Those within 0.3 eV can differ, since a flatter band nearby can outweigh that state.", "The rest of the states lies in shells that aren't named, such as most elements' outer s, or in no orbital, as between the atoms. Most metals' empty p shells aren't projected on, so their neighbours' counts and shares take in part of that weight.", "The d shell of Dy is wide enough to take in part of the neighbours' states, so its weight in the filled states can be too high.", "The remaining notes are on the crystal's structure and ground state.", "Dy is calculated as trivalent, with its 4f electrons held in the core, so their moment and levels are left out. Its PAW file is pslibrary's, regenerated with an added f projector that was set by agreement with VASP.", "r²SCAN puts Cu's and Ag's filled d levels too high, so such a compound's gap is typically 0.6 to 1.1 eV too narrow, and can close."], "structure": {"cell": {"a": 6.654, "c": 19.056}, "sites": [["Dy", "6c", 0, 0, 0.1665], ["Cu", "18f", 0.0005, 0.339, 0.6231], ["S", "18f", 0.0009, 0.3332, 0.4159]], "relaxed_in": "r²SCAN", "starting_structure": "a calculated one from the Materials Project"}, "values": {"filled_shells": {"Dy 5d": {"electrons_per_atom": 2.1, "centre_eV": null, "lower_mark_eV": null, "upper_mark_eV": -1.1}, "Cu 3d": {"electrons_per_atom": 9.7, "centre_eV": -2.37, "lower_mark_eV": -4.3, "upper_mark_eV": -1.1}, "S 3p": {"electrons_per_atom": 4.9, "centre_eV": -4.37, "lower_mark_eV": -6.2, "upper_mark_eV": -0.9}}, "shares_within_0.3_eV_of_the_valence_band_top_percent": {"S 3p": 49, "Cu 3d": 46, "Dy 5d": 2, "the rest": 3}, "shares_within_0.3_eV_of_the_conduction_band_bottom_percent": {"Dy 5d": 65, "S 3p": 10, "Cu 3d": 9, "the rest": 15}, "shares_of_the_highest_filled_state_percent": {"S 3p": 55, "Cu 3d": 44, "the rest": 1}, "shares_of_the_lowest_empty_state_percent": {"Dy 5d": 69, "Cu 3d": 9, "S 3p": 8, "the rest": 13}}, "ground_state": {"method": "r²SCAN", "program": "our DFT code", "energy_above_hull_meV_per_atom": 0, "magnetic_order_without_4f_moments": "none"}, "notes_on_the_results": {"notes": ["Part of Dy 5d lies far down, among the s bands, which pull its lower mark down to −12.5 eV, and can pull its centre too, which comes out at −4.51 eV, so neither is given as a value.", "The remaining notes are on the crystal's structure and ground state.", "An estimate puts this formula's other structure higher. It rests on a stored DFT result in VASP's r²SCAN, shifted by a fit to the scale of our DFT code's r²SCAN. Only the shift depends on a structure that a learned potential relaxed."]}, "run_times": {"this_property": ["Our DFT code, r²SCAN single point with density of states (14 atoms, 5×5×5 k-mesh, 10×10×10 k-mesh for the density of states): 26 s on 16 vCPUs (Intel Xeon)."]}}